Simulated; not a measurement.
{"material": "amorphous SiO₂/largely crystalline HfO₂ with an oxide layer of 75% Ga and 25% Pr", "family": "dipole layers between amorphous silica and largely crystalline hafnia", "design": {"dopant": "Ga", "codopant": "Pr", "share": 25}, "added_cations_1e14_per_cm2": {"Ga": 5.44, "Pr": 1.81}, "method": "Learned potentials made this structure. NEP89 quenched the two films, and PET-MAD relaxed them, and then, with every mass set to 25 u, melted the middle of the stack at 5000 K, held it at 3200 K for 4.5 ps, cooled it to 1400 K in 9 ps and then to 100 K, and relaxed it. r²SCAN in our DFT code at 500 eV (PAW, Γ point, dipole correction) then relaxed it for up to 12 steps, towards 0.12 eV/Å. Atoms tagged 0 stayed where the potentials put them, and those tagged 2 moved as one body. The undoped stacks' and crystalline oxides' values were calculated beforehand in our DFT code, with the same PAW files. A threshold shift is the vacuum step of a blank, which is the same stack with a layer of HfO₂, less this stack's. The learned potential is poor for open 4f shells, so it melted La in place of Pr, and only the DFT relaxation tells the two apart. There Pr is trivalent, with its 4f electrons held in the core, so their levels are left out of the gap.", "check_against_measurements": "This method missed its check: for six elements, differences between mean shifts were 0.32 V off, where 0.25 was allowed and predicting no change gives 0.44. That supports a large change's direction, and not its size. The other quantities are unchecked. No measured shift was compared for Ga. No measured shift was compared for Pr.", "limits": "There is no silicon channel, gate metal or fixed charge, and the layer was put at the interface by hand. The potentials have no explicit long-range electrostatics. PET-MAD's energies favour large dipoles more than r²SCAN's do, so it probably exaggerates differences between layers. The slab's free faces can set its gap. The melt's height is fixed by an assumed volume for each oxide, which the added thickness mostly repeats.", "note": "This is one small glass. Its step scatters from glass to glass by 0.6 to 1.2 V, depending on the layer, so only the mean of many is a prediction. A state's shares are as our DFT code divides it among the atoms, and another division would give other shares.", "caution": "Some of these results are doubtful; see the notes after them.", "zero_of_the_shifts": "The blank only adds HfO₂ to HfO₂, which should shift nothing, yet its vacuum step lies 0.26 ± 0.05 V from that of the stack with no layer, for an unknown cause. So the zero of these shifts is unsure by about that much, and those from the blank were mostly more negative than the measured ones. This layer's mean shift is negative from the blank and positive from the stack with no layer, so the calculation doesn't show which way it moves a threshold.", "threshold_shift_of_all_cells_V": {"mean": -0.034, "standard_error": 0.068, "cells": 127, "mean_from_the_stack_with_no_layer": 0.227}, "r2SCAN": {"vacuum_step_hafnia_less_silica_eV": -1.062, "slab_gap_eV": 3.882, "highest_filled_state_shares": {"O": 0.95, "Si": 0.0, "Hf": 0.04, "Ga": 0.01, "Pr": 0.0}, "lowest_empty_state_shares": {"O": 0.51, "Si": 0.01, "Hf": 0.24, "Ga": 0.19, "Pr": 0.04}, "threshold_shift_V": -0.53, "largest_force_left_eV_per_angstrom": 0.298, "dopants": {"Ga": {"effective_coordination_number": 4.03, "oxygen_bond_angstrom": 1.865, "share_of_its_oxygens_on_Si": 0.05, "share_of_its_oxygens_on_Hf": 0.79}, "Pr": {"effective_coordination_number": 6.58, "oxygen_bond_angstrom": 2.468, "share_of_its_oxygens_on_Si": 0.0, "share_of_its_oxygens_on_Hf": 0.77}}, "Si_O_Si_bridges": 47, "oxygens_on_one_Si": 2, "O_O_bonds": 0}, "structure_from_the_learned_potentials": {"cell_angstrom": [10.5, 10.5, 29.0], "elements": "O O O Si O O Si O O Si Si Si O O Si Si O Si O Si O Si Si Si O O Si O Si O O O Si Si O O Si O O Si O O Si O O O O O O O O O O Si O Si Si O O Si O O O O O O O O Si O O O O O O O Hf Hf Hf Hf Hf Hf O Hf O Hf O O O O Hf O Hf O O O Hf O O Hf O O O O O O Hf Hf O O O O Hf Hf O O O O O O O O O O Hf O O O O O Hf Hf Hf Hf O Hf O Hf O O O O O Hf Ga Ga O Ga O O O O O O O O O Ga O O Ga Ga Pr Pr", "tags": "10010000100000111011110111110010001010000100001011110011000110000111010121122221211111121222112222112211111121212121211121222121221122221212122111111111111111111111", "positions_angstrom": [[1.507, 10.017, 12.629], [1.394, 6.51, 7.533], [8.62, 4.161, 5.275], [0.4, 6.542, 11.129], [8.257, 10.079, 8.815], [5.277, 7.773, 5.747], [3.845, 8.242, 6.315], [9.301, 0.424, 6.714], [5.064, 8.383, 10.25], [4.896, 7.31, 9.026], [1.675, 0.043, 8.901], [8.517, 4.153, 8.403], [9.757, 8.275, 7.447], [2.667, 0.768, 7.864], [8.448, 10.019, 10.447], [7.026, 2.289, 11.149], [5.66, 2.32, 12.045], [6.628, 7.547, 6.601], [4.27, 5.978, 9.735], [2.74, 0.194, 11.874], [4.034, 2.255, 10.007], [7.46, 7.733, 12.519], [4.367, 3.67, 6.318], [4.672, 8.344, 11.831], [10.062, 9.954, 10.733], [9.909, 5.375, 11.668], [8.368, 5.007, 11.325], [0.294, 7.801, 12.177], [2.022, 5.938, 6.15], [6.277, 7.185, 8.168], [7.948, 8.678, 11.256], [3.202, 4.806, 6.184], [3.911, 0.792, 6.853], [8.727, 9.536, 7.364], [6.543, 2.594, 9.618], [3.847, 7.892, 7.919], [0.061, 9.432, 12.195], [3.892, 2.138, 5.895], [4.679, 3.568, 7.907], [0.535, 7.675, 8.253], [0.061, 2.708, 6.444], [7.971, 3.479, 11.741], [7.195, 4.681, 5.946], [7.486, 8.92, 6.533], [1.434, 8.998, 8.497], [0.747, 5.16, 5.433], [9.528, 10.086, 13.232], [3.81, 9.864, 6.072], [10.493, 7.093, 9.667], [7.746, 0.836, 11.114], [5.941, 8.253, 12.802], [3.062, 1.726, 12.308], [7.202, 4.192, 7.484], [10.064, 4.243, 6.095], [7.448, 6.186, 11.96], [3.444, 5.736, 11.135], [5.148, 2.332, 8.836], [7.341, 6.294, 5.884], [0.371, 0.977, 8.7], [4.147, 2.693, 11.564], [2.4, 0.066, 10.322], [2.702, 7.331, 5.561], [9.688, 4.899, 7.546], [8.979, 2.593, 8.52], [5.714, 4.137, 5.468], [1.844, 5.832, 10.983], [3.824, 4.275, 11.726], [8.231, 5.002, 9.72], [9.943, 1.676, 7.568], [3.789, 7.011, 12.092], [5.21, 1.019, 7.849], [4.032, 9.778, 12.294], [10.05, 0.742, 23.725], [6.285, 7.005, 19.2], [1.34, 0.459, 15.092], [1.301, 3.136, 21.709], [3.054, 4.553, 22.19], [1.301, 1.89, 23.297], [8.307, 7.135, 23.3], [1.278, 2.926, 19.504], [6.553, 4.554, 22.189], [8.251, 2.844, 19.621], [3.044, 3.321, 16.306], [8.176, 8.124, 19.668], [3.109, 1.816, 19.917], [6.45, 0.183, 18.357], [3.116, 4.22, 19.327], [8.312, 8.384, 21.717], [9.663, 1.752, 15.809], [1.303, 5.663, 21.91], [10.054, 9.799, 22.203], [1.305, 8.385, 21.716], [3.198, 0.338, 18.547], [4.78, 1.665, 14.737], [10.057, 8.431, 23.679], [3.052, 8.433, 23.673], [8.302, 1.888, 23.295], [3.051, 3.185, 23.665], [0.912, 4.221, 17.872], [7.008, 5.63, 17.869], [10.052, 3.184, 23.67], [4.802, 0.415, 21.906], [6.573, 9.485, 20.102], [1.573, 1.551, 17.885], [3.355, 0.119, 16.421], [3.037, 9.545, 20.146], [4.696, 8.07, 19.686], [4.803, 10.24, 15.134], [4.804, 5.667, 21.902], [0.573, 6.948, 18.251], [6.55, 3.184, 23.661], [8.54, 4.037, 17.893], [3.051, 9.801, 22.199], [5.096, 3.466, 15.636], [3.057, 5.99, 23.718], [8.008, 9.19, 17.972], [8.305, 0.411, 21.91], [10.005, 9.153, 19.976], [6.555, 1.682, 19.864], [6.146, 6.964, 16.45], [3.052, 0.745, 23.721], [6.612, 4.264, 19.974], [1.3, 0.413, 21.912], [4.8, 3.141, 21.706], [6.552, 9.802, 22.198], [10.037, 1.79, 19.643], [6.554, 5.991, 23.717], [3.914, 8.346, 14.963], [8.308, 3.135, 21.708], [8.305, 5.664, 21.906], [7.923, 8.159, 15.96], [4.914, 3.051, 19.418], [4.801, 1.89, 23.291], [4.806, 7.137, 23.296], [10.053, 5.989, 23.722], [10.054, 4.55, 22.194], [10.137, 4.305, 20.095], [1.304, 7.136, 23.301], [7.964, 1.511, 17.855], [6.555, 8.433, 23.67], [4.882, 1.537, 17.999], [4.804, 8.389, 21.714], [6.55, 0.744, 23.719], [1.422, 8.089, 19.592], [2.656, 4.801, 17.529], [10.046, 0.289, 14.792], [8.094, 7.825, 13.985], [4.54, 6.672, 15.571], [1.639, 9.398, 18.053], [8.595, 6.275, 19.233], [3.087, 6.988, 19.622], [3.007, 6.379, 16.664], [5.39, 4.236, 17.636], [9.79, 9.23, 15.904], [7.064, 3.528, 15.519], [6.478, 9.948, 16.07], [8.567, 6.498, 16.74], [10.044, 5.399, 18.436], [4.718, 5.103, 14.687], [4.762, 9.431, 18.24], [8.324, 2.757, 16.454], [2.224, 1.696, 16.086], [10.021, 0.187, 17.924], [1.757, 8.416, 15.997]]}, "structure_after_r2SCAN": {"cell_angstrom": [10.5, 10.5, 29.0], "elements": "O O O Si O O Si O O Si Si Si O O Si Si O Si O Si O Si Si Si O O Si O Si O O O Si Si O O Si O O Si O O Si O O O O O O O O O O Si O Si Si O O Si O O O O O O O O Si O O O O O O O Hf Hf Hf Hf Hf Hf O Hf O Hf O O O O Hf O Hf O O O Hf O O Hf O O O O O O Hf Hf O O O O Hf Hf O O O O O O O O O O Hf O O O O O Hf Hf Hf Hf O Hf O Hf O O O O O Hf Ga Ga O Ga O O O O O O O O O Ga O O Ga Ga Pr Pr", "tags": "10010000100000111011110111110010001010000100001011110011000110000111010121122221211111121222112222112211111121212121211121222121221122221212122111111111111111111111", "positions_angstrom": [[1.348, 10.332, 12.612], [1.394, 6.51, 7.533], [8.62, 4.161, 5.275], [0.452, 6.527, 11.09], [8.257, 10.079, 8.815], [5.277, 7.773, 5.747], [3.845, 8.242, 6.315], [9.301, 0.424, 6.714], [5.09, 8.351, 10.269], [4.896, 7.31, 9.026], [1.675, 0.043, 8.901], [8.517, 4.153, 8.403], [9.757, 8.275, 7.447], [2.667, 0.768, 7.864], [8.409, 9.97, 10.459], [7.059, 2.271, 11.143], [5.714, 2.309, 12.056], [6.628, 7.547, 6.601], [4.265, 5.96, 9.692], [2.714, 0.207, 11.886], [4.056, 2.237, 10.02], [7.428, 7.627, 12.518], [4.367, 3.67, 6.318], [4.64, 8.288, 11.83], [10.008, 9.934, 10.77], [9.845, 5.509, 11.709], [8.344, 5.016, 11.306], [0.608, 7.838, 12.046], [2.022, 5.938, 6.15], [6.277, 7.185, 8.168], [7.926, 8.616, 11.284], [3.202, 4.806, 6.184], [3.911, 0.792, 6.853], [8.727, 9.536, 7.364], [6.551, 2.587, 9.616], [3.847, 7.892, 7.919], [0.1, 9.394, 12.181], [3.892, 2.138, 5.895], [4.679, 3.568, 7.907], [0.535, 7.675, 8.253], [0.061, 2.708, 6.444], [8.028, 3.464, 11.699], [7.195, 4.681, 5.946], [7.486, 8.92, 6.533], [1.434, 8.998, 8.497], [0.747, 5.16, 5.433], [9.586, 9.618, 13.398], [3.81, 9.864, 6.072], [10.492, 7.058, 9.641], [7.729, 0.795, 11.12], [5.927, 8.293, 12.843], [3.163, 1.691, 12.351], [7.202, 4.192, 7.484], [10.064, 4.243, 6.095], [7.288, 6.132, 11.844], [3.457, 5.672, 11.088], [5.148, 2.332, 8.836], [7.341, 6.294, 5.884], [0.371, 0.977, 8.7], [4.205, 2.665, 11.58], [2.388, 0.075, 10.324], [2.702, 7.331, 5.561], [9.688, 4.899, 7.546], [8.979, 2.593, 8.52], [5.714, 4.137, 5.468], [1.85, 5.725, 10.936], [3.864, 4.242, 11.714], [8.259, 5.017, 9.704], [9.943, 1.676, 7.568], [3.833, 6.91, 12.075], [5.21, 1.019, 7.849], [3.838, 9.603, 12.272], [10.647, -0.382, 23.75], [6.885, 5.911, 19.248], [1.858, -0.794, 15.167], [1.898, 2.012, 21.734], [3.65, 3.429, 22.215], [1.897, 0.766, 23.321], [8.903, 6.011, 23.325], [1.875, 1.798, 19.521], [7.15, 3.43, 22.214], [8.829, 1.755, 19.636], [3.608, 2.157, 16.273], [8.757, 7.025, 19.691], [3.692, 0.711, 19.948], [7.029, -0.895, 18.385], [3.699, 3.097, 19.27], [8.909, 7.26, 21.742], [10.386, 0.716, 16.001], [1.899, 4.539, 21.934], [10.65, 8.675, 22.228], [1.901, 7.261, 21.741], [3.792, -0.765, 18.568], [5.319, 0.539, 14.689], [10.653, 7.307, 23.704], [3.649, 7.309, 23.698], [8.899, 0.764, 23.32], [3.647, 2.062, 23.69], [1.47, 3.079, 17.884], [7.574, 4.591, 17.84], [10.648, 2.06, 23.695], [5.398, -0.709, 21.931], [7.173, 8.387, 20.129], [2.154, 0.427, 17.914], [3.934, -0.971, 16.442], [3.621, 8.435, 20.173], [5.287, 6.971, 19.711], [5.392, 9.145, 15.136], [5.401, 4.543, 21.926], [1.157, 5.838, 18.27], [7.146, 2.06, 23.685], [9.1, 2.973, 17.893], [3.647, 8.677, 22.224], [5.682, 2.323, 15.62], [3.654, 4.866, 23.743], [8.591, 8.088, 17.989], [8.901, -0.713, 21.935], [10.596, 8.046, 19.996], [7.141, 0.593, 19.894], [6.594, 5.964, 16.542], [3.648, -0.379, 23.746], [7.201, 3.157, 20.01], [1.896, -0.711, 21.936], [5.396, 2.017, 21.731], [7.148, 8.678, 22.223], [10.622, 0.692, 19.677], [7.15, 4.867, 23.742], [4.437, 7.253, 15.022], [8.904, 2.011, 21.733], [8.901, 4.54, 21.931], [8.358, 7.216, 16.001], [5.506, 1.963, 19.424], [5.397, 0.767, 23.315], [5.402, 6.013, 23.321], [10.649, 4.865, 23.747], [10.65, 3.426, 22.219], [10.722, 3.206, 20.122], [1.9, 6.012, 23.326], [8.575, 0.408, 17.902], [7.152, 7.309, 23.695], [5.464, 0.451, 18.028], [5.4, 7.265, 21.739], [7.146, -0.38, 23.744], [2.019, 6.973, 19.616], [3.201, 3.633, 17.472], [10.546, -0.728, 14.908], [8.046, 7.417, 13.975], [5.055, 5.571, 15.604], [2.221, 8.287, 18.09], [9.185, 5.199, 19.165], [3.686, 5.884, 19.631], [3.496, 5.223, 16.62], [6.014, 3.122, 17.613], [10.261, 8.15, 15.866], [7.641, 2.232, 15.481], [6.998, 8.976, 16.214], [9.004, 5.472, 16.598], [10.656, 4.278, 18.498], [5.332, 4.004, 14.73], [5.348, 8.343, 18.286], [8.947, 1.668, 16.503], [2.763, 0.523, 16.095], [10.615, -0.93, 18.002], [2.296, 7.298, 16.049]]}, "notes_on_the_results": {"known_limit": "Where our DFT code holds a lanthanide's 4f shell in the core, it uses pslibrary's PAW files with an added f projector. That projector was set by agreement with VASP, so a repeat in VASP isn't wholly independent. "}, "run_times": ["melt and quench of 2 cells with the learned potential PET-MAD, 64 runs (164 atoms): 2,189 to 5,315 s each on 4 vCPUs (AMD EPYC, Intel Xeon).", "r²SCAN relaxation in our DFT code, 127 runs (164 atoms): 112 to 1,288 s each on 16 vCPUs (AMD EPYC, Intel Xeon).", "HSE06 single point in our DFT code, 4 runs (164 atoms): 423 to 804 s each on 16 vCPUs (AMD EPYC, Intel Xeon).", "r²SCAN relaxation in our DFT code (164 atoms): 599 s on 16 vCPUs (AMD EPYC)."]}